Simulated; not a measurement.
{"formula": "C9H4OF4", "space_group": "P1", "property": "spin–orbit splittings at the band edges", "method": {"name": "r²SCAN with spin–orbit coupling", "program": "dft", "known_error": "In our tests on 11 semiconductors with no atom heavier than tellurium, r²SCAN's split-off energies were typically 5% under the measured ones (in Carrier and Wei, arXiv:cond-mat/0403409), while its gaps are usually too narrow, and its spin splittings have had only one test against measurement (Sakano et al., arXiv:1205.3005)."}, "notes": ["The bands, and so the gap, were made self-consistent with spin–orbit coupling, with no atom moved.", "Coordinates of k are in the reciprocal axes of the conventional cell.", "The remaining notes are on the crystal's structure and ground state.", "In a crystal of molecules, the gap in r²SCAN+rVV10 was typically 35 to 45% narrower than by G₀W₀ in our tests."], "values": {"r²SCAN_gap_without_the_coupling_eV": 3.63, "r²SCAN_gap_with_the_coupling_eV": 3.63, "valence_top_at": "zone-boundary point k = (0, 0, 0.5)", "conduction_bottom_at": "zone-boundary point k = (0, 0, 0.5)", "valence_spin_splitting_meV": 0, "valence_spin_splitting_coefficient_α_eV_Å": "under 0.05", "conduction_spin_splitting_meV": 0, "conduction_spin_splitting_coefficient_α_eV_Å": "under 0.05"}, "structure": {"cell": {"a": 3.805, "b": 6.165, "c": 8.164, "alpha": 104.58, "beta": 91.89, "gamma": 91.63}, "sites": [["C", "1a", 0, 0, 0], ["C", "1a", 0.0043, 0.955, 0.7022], ["C", "1a", 0.0075, 0.339, 0.2278], ["C", "1a", 0.1918, 0.8995, 0.1078], ["C", "1a", 0.2, 0.2396, 0.3367], ["C", "1a", 0.2857, 0.0157, 0.2721], ["C", "1a", 0.3152, 0.3607, 0.501], ["C", "1a", 0.4237, 0.4636, 0.6399], ["C", "1a", 0.91, 0.2226, 0.0639], ["H", "1a", 0.2893, 0.9812, 0.7106], ["H", "1a", 0.5225, 0.5581, 0.7615], ["H", "1a", 0.9266, 0.8214, 0.5911], ["H", "1a", 0.8777, 0.1099, 0.6978], ["O", "1a", 0.8927, 0.8748, 0.8452], ["F", "1a", 0.2936, 0.6897, 0.0495], ["F", "1a", 0.4729, 0.9135, 0.3693], ["F", "1a", 0.7155, 0.3226, 0.9669], ["F", "1a", 0.9071, 0.5489, 0.2838]], "relaxed_in": "r²SCAN+rVV10", "starting_structure": "a measured one from the Crystallography Open Database"}, "ground_state": {"method": "r²SCAN+rVV10", "program": "dft", "energy_above_hull_meV_per_atom": 479, "magnetic_order": "none"}, "notes_on_the_results": {"notes": ["Without the coupling, neither edge is a threefold level that lies clear of the other bands, so no split-off energy is given.", "Spins at the valence edge: the band's two branches lie within 1 meV of each other. Near the zone-boundary point k = (0, 0, 0.5) they have no splitting that is linear in k, or one with a coefficient under 0.05 eV Å.", "Spins at the conduction edge: the band's two branches lie within 1 meV of each other. Near the zone-boundary point k = (0, 0, 0.5) they have no splitting that is linear in k, or one with a coefficient under 0.05 eV Å.", "The remaining notes are on the crystal's structure and ground state.", "Its volume ends 7% smaller than in the measured structure from which it began. The calculation leaves out thermal and zero-point expansion."]}, "run_times": {"this_property": ["r²SCAN single point (18 atoms, 60 k-points): 11 s on 4 vCPUs (AMD EPYC).", "r²SCAN single point (18 atoms, 216 k-points): 12 s on 16 vCPUs (AMD EPYC).", "r²SCAN single point with band energies, 3 runs (18 atoms, 60 k-points): from 7 s (bands at 32 k-points) to 10 s (bands at 214 k-points) on 16 vCPUs (AMD EPYC), summing to 24 s.", "r²SCAN+SOC single point with band energies (18 atoms, 60 k-points, with a search for the band edges over many further k-points): 22 s on 16 vCPUs (AMD EPYC).", "Together these used 16 vCPU-minutes."]}}